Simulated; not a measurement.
{"formula": "LaPt7Sb2P2", "space_group": "I4/mmm", "property": "Mössbauer parameters", "of": {"nucleus": "121Sb"}, "method": {"name": "r²SCAN", "program": "dft", "known_error": "In our tests its isomer shifts missed 16 measured ones by 0.5 mm/s on average, and its quadrupole couplings missed 83 measured ones of various elements, three of them Sb's, by 10% in the median."}, "notes": ["The parameters are for atoms at rest. Velocities are for the γ ray of 37.13 keV. The coupling is eQVzz, for the ground level's tabulated quadrupole moment Q of −543 mb (Stone, IAEA, INDC(NDS)-0833, 2021).", "The isomer shift is against InSb, from the density at the nucleus by a straight line that is fitted to the measured shifts of 16 sites. In our tests that line put InSb itself at +0.47 mm/s, and not at zero. How well it ranks similar crystals hasn't been tested.", "Spin–orbit coupling is left out, which can move the gradients at and beside Pt and Sb. In our tests it moved some heavy elements' by next to nothing, and Bi's in Bi₂Se₃ by over half."], "structure": {"cell": {"a": 3.978, "c": 29.834}, "sites": [["La", "2a", 0, 0, 0], ["Pt", "2b", 0, 0, 0.5], ["Pt", "4e", 0, 0, 0.3019], ["Pt", "8g", 0, 0.5, 0.0794], ["Sb", "4e", 0, 0, 0.2121], ["P", "4e", 0, 0, 0.3786]], "relaxed_in": "r²SCAN", "starting_structure": "a calculated one from the Alexandria database"}, "values": {"sites": {"Sb": {"isomer_shift_mm_per_s": -1.51, "quadrupole_coupling_mm_per_s": 7.87, "Vzz_1e21_V_per_m2": -18.0, "asymmetry": 0, "Vzz_axis": "along c (towards a neighbouring Pt)"}}}, "ground_state": {"method": "r²SCAN", "program": "dft", "energy_above_hull_meV_per_atom": 122, "magnetic_order": "none"}, "notes_on_the_results": {"notes": ["By Löwdin's projections, Sb's valence shell holds 1.80 s and 3.17 p electrons, of which the p orbital along the axis of Vzz holds 1.12 electrons, and the two across it 1.02 each on average. These counts move charge from anions to cations, so they compare only between sites with like neighbours, and to about 0.03 electron. In our tests an imbalance of under 0.2 electron followed the gradient poorly. In a few test crystals an s electron was worth about −19 mm/s of shift, and a p electron +1."]}, "run_times": {"this_property": ["r²SCAN single point with electric field gradients (12 atoms, 1,024 k-points): 30 s on 16 vCPUs (Intel Xeon).", "r²SCAN single point with electric field gradients (12 atoms, 400 k-points): 38 s on 4 vCPUs (Intel Xeon).", "r²SCAN single point (12 atoms, 400 k-points): 47 s on 4 vCPUs (Intel Xeon).", "Together these used 14 vCPU-minutes."]}}